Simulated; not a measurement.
{"formula": "YMg2Cu4", "space_group": "I4/mmm", "property": "optical response and colour of a metal", "method": {"name": "r²SCAN", "program": "dft", "known_error": "In our tests on 21 metals, its reflectance near 633 nm missed the measured one by 4 percentage points in the median, but by 19 to 28 in copper, TiN and AuAl₂, and in an earlier test by 38 in VN."}, "notes": ["The spectrum is that of independent particles, without local fields or spin–orbit coupling. The free electrons' damping isn't calculated, but taken as 0.1 eV. The transitions between bands are smeared by 0.1 eV, and their lifetimes, which would smooth peaks and dips, are left out.", "A reflectance is a flat surface's at normal incidence, and the colour is that of its mirror reflection in daylight. They and ε are means over polarisations. The film is free-standing and has that mean ε, and the sunlight is AM1.5G. The sphere is far smaller than the wavelength, and a value for a range is a mean over photon energy. The dip is the lowest clear local minimum from 390 to 750 nm, and its place is only rough.", "r²SCAN puts the filled d bands of Cu too high, so any transitions from them begin too low, in a true metal by some tenths of an eV.", "The lowest plasmon is taken as the first energy at which ε₁ rises through zero with an ε₂ under 2, or under 5 if that zero is sharp. The strongest peak of energy loss can lie far higher. Over 8 eV ε₁ often grazes zero, so the plasmon can be many eV wide, and another zero could have counted. Its energy hasn't been tested against measurement."], "values": {"unscreened_plasma_energy_of_free_electrons_eV": 5.65, "least_unscreened_plasma_energy_over_polarisations_eV": 5.55, "polarisation_of_plasmon_and_onset": "none, as they are those of the mean ε", "lowest_plasmon_eV": 12.19, "interband_onset_eV": null, "reflectance_percent": {"450 nm": 58, "550 nm": 56, "633 nm": 71, "650 nm": 73}, "permittivity_at_633_nm": {"ε1": -12, "ε2": 11}, "dip_in_reflectance": {"wavelength_nm": 500, "reflectance_percent": 52}, "interband_ε2": {"0.5 eV": 63, "0.75 eV": 38, "1 eV": 35, "1.25 eV": 31, "1.5 eV": 25, "2 eV": 10, "3 eV": 11, "5 eV": 4.4}, "plasmonic_quality_−ε1/ε2_at_633_nm": 1.1, "colour_CIELAB": {"L*": 81, "a*": 10, "b*": 2, "C*": 10}, "sunlight_absorbed_by_an_opaque_piece_percent": 30, "daylight_through_a_10_nm_film_percent": 35, "width_of_hyperbolic_range_eV": 0.0, "absorption_of_a_small_sphere_in_water_um2_per_um3": {"400 to 700 nm": 19, "700 to 1350 nm": 3.7}, "mean_interband_ε2_from_800_to_2500_nm": 37}, "structure": {"cell": {"a": 6.558, "c": 5.311}, "sites": [["Y", "2a", 0, 0, 0], ["Mg", "4d", 0, 0.5, 0.25], ["Cu", "8h", 0.3144, 0.3144, 0]], "relaxed_in": "r²SCAN", "starting_structure": "a calculated one from the Alexandria database"}, "ground_state": {"method": "r²SCAN", "program": "dft", "energy_above_hull_meV_per_atom": 55, "magnetic_order": "none"}, "notes_on_the_results": {"notes": ["The free electrons' plasma energy is 5.65 eV (5.7 across c and 5.5 along c). With the transitions between bands, the lowest plasmon lies at 12.19 eV, where the mean ε₁ rises through zero and ε₂, with the free electrons' part, is 0.76.", "Up to 8 eV, the mean ε₂ of the transitions between bands has a local peak of 14 at 2.6 eV. It is already over 1 at 0.3 eV, the lowest energy that is looked at, so no onset is given. A clear window, in which it stays under 1 just above the plasmon, is looked for only where the plasmon lies under 5 eV.", "At 633 nm, depending on the polarisation, it reflects 73% across c and 68% along c, a contrast of 4 points by the unrounded values.", "The absorption of a small sphere of it in water has no strong, clear peak between 0.5 and 5 eV, but rises to 109 μm² per μm³ by 5 eV. The sphere's plasmon needs ε₁ near −3.5 and a small ε₂."]}, "run_times": {"this_property": ["r²SCAN single point with independent-particle optics (7 atoms, 8×8×8 k-mesh, 96 bands, k·p interpolation between the k-points): 60 s on 4 vCPUs (AMD EPYC)."]}}